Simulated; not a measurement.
{"material": "amorphous Mg₀.₈Al₀.₂O₁.₁ on GaN", "family": "amorphous insulators on GaN and silicon carbide", "design": {"channel": "GaN", "host": "Mg", "guest": "Al", "share": 0.2, "nitrogen": 0}, "what": "one cell of amorphous Mg₀.₈Al₀.₂O₁.₁", "formula": "Al12Mg48O66", "method": "Quenched from the melt with the learned potential PET-MAD, which also gave the vibrations, and relaxed with its cell in r²SCAN (our DFT code). The gap with vibrations is from one snapshot, so its difference from the gap at rest is noisy. A gap is at Γ. It passes over one filled level for every 20 anions, and up to as many empty ones that are spread over fewer than ten atoms. The optical permittivity is from r²SCAN in VASP.", "check_against_measurements": {"summary": "Barriers for holes were compared with 18 photoemission values from three groups, mostly of simple oxides on GaN. A change of insulator within one group's values was 0.63 eV off, against 1.03 eV for predicting no change, but among the metal oxides alone it was hardly better than predicting no change. Barriers for electrons failed the same check (1.6 eV off, no better than no change), and oxynitrides, the interface's own dipole and the other properties are unchecked.", "properties": {"barrier for holes": {"bar": "missed, with an error in a change of 0.63 eV, where 0.5 was allowed and predicting no change gives 1.03", "least_change_taken_as_resolved": "0.65 eV"}}, "failed": {"barrier for electrons": "an error in a change of 1.63 eV, against a bar of 0.50 and 1.60 for predicting no change"}}, "caveats": ["The hybrid's gaps of these glasses can miss those of real films by about 2 eV either way. Silica's is 9.9 eV against a measured 8.9 (Afanas'ev and Stesmans, 2000), and MgO's barriers on GaN are 2.3 eV for holes and 0.1 for electrons, against a measured 1.2 and 2.8 (Supardan and colleagues, 2019)."], "caution": "Some of these results are doubtful; see the notes after them.", "quench_ps": 14.4, "partly_crystallised": false, "density_g_cm3": 2.804, "optical_permittivity_zz": 2.779, "gap_ev": {"r2scan": 3.385, "hse06": 4.378, "dielectric_dependent_pbe0": 6.142, "dielectric_dependent_pbe0_with_vibrations": 5.611}, "cations": {"Al": {"anions_around": 4.083, "median_bond_angstrom": 1.765}, "Mg": {"anions_around": 4.354, "median_bond_angstrom": 2.002}}, "largest_force_left_ev_angstrom": 0.046, "structure_from_learned_potential": {"lattice_angstrom": [[11.419, 0.0, 0.0], [0.0, 11.419, 0.0], [0.0, 0.0, 11.419]], "sites_fractional": [["Mg", 0.9354, 0.6294, 0.1031], ["O", 0.8349, 0.1676, 0.2375], ["O", 0.5772, 0.2172, 0.5068], ["O", 0.013, 0.23, 0.968], ["O", 0.5014, 0.2253, 0.7446], ["Mg", 0.2864, 0.94, 0.0295], ["Mg", 0.2743, 0.4761, 0.6742], ["Mg", 0.6134, 0.3095, 0.646], ["O", 0.5867, 0.4711, 0.9215], ["Al", 0.0136, 0.0302, 0.707], ["Mg", 0.6091, 0.2892, 0.8794], ["O", 0.7067, 0.018, 0.3641], ["O", 0.5622, 0.7391, 0.5697], ["Mg", 0.2083, 0.6473, 0.0155], ["O", 0.1257, 0.0339, 0.3629], ["Al", 0.9383, 0.2484, 0.5757], ["Mg", 0.0383, 0.5577, 0.8011], ["O", 0.8704, 0.144, 0.4853], ["Mg", 0.9777, 0.148, 0.3399], ["Al", 0.1678, 0.2986, 0.3742], ["Al", 0.2839, 0.4257, 0.9378], ["Al", 0.3516, 0.2497, 0.7582], ["O", 0.9568, 0.8046, 0.0065], ["Mg", 0.6006, 0.4562, 0.3187], ["Mg", 0.0464, 0.4642, 0.5107], ["O", 0.235, 0.7955, 0.9305], ["O", 0.0697, 0.2791, 0.4956], ["Mg", 0.8148, 0.3294, 0.177], ["Mg", 0.4062, 0.3318, 0.232], ["O", 0.0394, 0.8224, 0.2974], ["Al", 0.5111, 0.54, 0.806], ["O", 0.8153, 0.0723, 0.8642], ["Mg", 0.6695, 0.744, 0.4049], ["O", 0.3656, 0.4881, 0.8217], ["O", 0.5434, 0.8124, 0.3114], ["O", 0.2511, 0.901, 0.1985], ["O", 0.5646, 0.7752, 0.0807], ["Mg", 0.5104, 0.4808, 0.0796], ["Mg", 0.0865, 0.1641, 0.1082], ["Mg", 0.5458, 0.9848, 0.3065], ["Mg", 0.7976, 0.9739, 0.5076], ["O", 0.4384, 0.4155, 0.378], ["Mg", 0.4601, 0.0585, 0.8406], ["Mg", 0.8604, 0.2377, 0.87], ["Mg", 0.5907, 0.838, 0.7179], ["O", 0.2194, 0.0954, 0.0219], ["O", 0.9115, 0.4529, 0.8584], ["O", 0.9943, 0.1861, 0.7057], ["O", 0.1498, 0.5046, 0.9332], ["O", 0.8217, 0.7994, 0.4644], ["O", 0.1308, 0.014, 0.6079], ["O", 0.7429, 0.2966, 0.0115], ["Mg", 0.0569, 0.4936, 0.2526], ["Mg", 0.8381, 0.7371, 0.8899], ["O", 0.49, 0.6952, 0.7997], ["O", 0.1135, 0.5294, 0.6526], ["O", 0.4279, 0.9965, 0.4295], ["O", 0.2778, 0.8218, 0.5627], ["Mg", 0.6989, 0.6853, 0.1355], ["O", 0.9357, 0.4514, 0.1309], ["Mg", 0.2266, 0.7296, 0.2241], ["O", 0.3255, 0.595, 0.5706], ["Mg", 0.5983, 0.213, 0.0969], ["Mg", 0.6084, 0.9331, 0.0384], ["Mg", 0.349, 0.2034, 0.0409], ["O", 0.3601, 0.6746, 0.0944], ["Mg", 0.1463, 0.1473, 0.877], ["Mg", 0.5321, 0.0516, 0.5695], ["O", 0.0117, 0.0101, 0.1444], ["Al", 0.4747, 0.7109, 0.2032], ["O", 0.6719, 0.5711, 0.444], ["O", 0.0364, 0.7525, 0.515], ["O", 0.7787, 0.6204, 0.6644], ["O", 0.0536, 0.9939, 0.8505], ["O", 0.4476, 0.9387, 0.9602], ["O", 0.8421, 0.7133, 0.239], ["O", 0.751, 0.3645, 0.3366], ["Mg", 0.8175, 0.4827, 0.4322], ["O", 0.7858, 0.945, 0.1034], ["Mg", 0.289, 0.9602, 0.6675], ["Mg", 0.433, 0.7663, 0.9552], ["Mg", 0.8191, 0.457, 0.7135], ["Mg", 0.9178, 0.9952, 0.9841], ["O", 0.7897, 0.6243, 0.0071], ["O", 0.5718, 0.4889, 0.6695], ["O", 0.1788, 0.453, 0.3759], ["Al", 0.6428, 0.6043, 0.5914], ["Mg", 0.7633, 0.4652, 0.9607], ["O", 0.1077, 0.628, 0.1544], ["Al", 0.7754, 0.9753, 0.7559], ["O", 0.283, 0.1119, 0.748], ["O", 0.3671, 0.1731, 0.2077], ["Al", 0.939, 0.7252, 0.3806], ["O", 0.4562, 0.9475, 0.6992], ["O", 0.898, 0.9397, 0.6609], ["O", 0.8869, 0.3949, 0.5687], ["Al", 0.1119, 0.9458, 0.2392], ["Mg", 0.1911, 0.1823, 0.5868], ["O", 0.5661, 0.3527, 0.179], ["Mg", 0.4078, 0.8215, 0.4292], ["O", 0.2647, 0.286, 0.8818], ["O", 0.2789, 0.2115, 0.432], ["Mg", 0.3051, 0.077, 0.3305], ["O", 0.3541, 0.6904, 0.3265], ["Mg", 0.0752, 0.8267, 0.8832], ["Mg", 0.4185, 0.2902, 0.4891], ["Mg", 0.914, 0.8523, 0.1648], ["Mg", 0.1201, 0.9004, 0.4821], ["Mg", 0.7238, 0.2042, 0.3996], ["Mg", 0.0147, 0.3986, 0.9874], ["O", 0.737, 0.3129, 0.7609], ["Mg", 0.9001, 0.7535, 0.6296], ["O", 0.7231, 0.8493, 0.8273], ["O", 0.9617, 0.5647, 0.3898], ["Mg", 0.3329, 0.5416, 0.4082], ["Al", 0.7494, 0.044, 0.2143], ["O", 0.6039, 0.0593, 0.1637], ["O", 0.678, 0.9889, 0.6363], ["O", 0.3067, 0.3184, 0.6295], ["Mg", 0.1721, 0.6794, 0.5819], ["O", 0.3512, 0.4002, 0.0726], ["O", 0.0842, 0.2596, 0.2526], ["O", 0.5715, 0.5868, 0.2055], ["O", 0.5005, 0.1849, 0.9629], ["O", 0.9829, 0.7184, 0.7835], ["Mg", 0.4049, 0.7228, 0.6479]]}, "structure_after_r2scan": {"lattice_angstrom": [[11.331, -0.145, 0.088], [-0.145, 11.5, 0.121], [0.088, 0.121, 11.577]], "sites_fractional": [["Mg", 0.9221, 0.6303, 0.1079], ["O", 0.7986, 0.1841, 0.2414], ["O", 0.5778, 0.2253, 0.5151], ["O", 0.0038, 0.2255, 0.9676], ["O", 0.5, 0.2356, 0.7617], ["Mg", 0.2779, 0.9441, 0.0263], ["Mg", 0.2706, 0.4593, 0.6716], ["Mg", 0.6072, 0.3203, 0.6572], ["O", 0.5823, 0.4696, 0.9188], ["Al", 0.0251, 0.0317, 0.7018], ["Mg", 0.608, 0.2873, 0.8968], ["O", 0.7485, 0.9645, 0.3348], ["O", 0.5523, 0.7383, 0.5785], ["Mg", 0.2028, 0.6516, 0.0165], ["O", 0.167, 0.0077, 0.3816], ["Al", 0.9405, 0.2458, 0.5628], ["Mg", 0.0436, 0.5574, 0.8048], ["O", 0.8662, 0.1487, 0.4713], ["Mg", 0.9499, 0.1488, 0.3161], ["Al", 0.1649, 0.2961, 0.3638], ["Al", 0.2803, 0.4301, 0.935], ["Al", 0.3475, 0.2394, 0.7677], ["O", 0.9446, 0.8232, 0.0021], ["Mg", 0.5992, 0.4693, 0.3187], ["Mg", 0.0511, 0.4618, 0.5065], ["O", 0.233, 0.7997, 0.9241], ["O", 0.0742, 0.2846, 0.4889], ["Mg", 0.7798, 0.3424, 0.17], ["Mg", 0.3985, 0.3458, 0.2348], ["O", 0.0358, 0.8119, 0.291], ["Al", 0.5105, 0.5403, 0.8065], ["O", 0.8072, 0.078, 0.8336], ["Mg", 0.7132, 0.7414, 0.3584], ["O", 0.3595, 0.4934, 0.8151], ["O", 0.552, 0.7902, 0.3165], ["O", 0.2365, 0.8988, 0.1839], ["O", 0.5582, 0.7803, 0.0824], ["Mg", 0.5148, 0.4707, 0.0748], ["Mg", 0.0699, 0.1581, 0.1101], ["Mg", 0.5731, 0.9539, 0.3262], ["Mg", 0.8157, 0.9631, 0.4904], ["O", 0.4382, 0.4223, 0.3783], ["Mg", 0.4657, 0.0655, 0.8522], ["Mg", 0.8516, 0.2418, 0.8704], ["Mg", 0.5889, 0.8383, 0.7153], ["O", 0.2057, 0.0969, 0.033], ["O", 0.9166, 0.4509, 0.852], ["O", 0.007, 0.1831, 0.6845], ["O", 0.1472, 0.5064, 0.9382], ["O", 0.8408, 0.7867, 0.4672], ["O", 0.1592, 0.0162, 0.6249], ["O", 0.7507, 0.3078, 0.0018], ["Mg", 0.0511, 0.4984, 0.2484], ["Mg", 0.8413, 0.7389, 0.885], ["O", 0.4911, 0.6949, 0.8099], ["O", 0.1101, 0.5206, 0.6543], ["O", 0.4477, 0.9866, 0.4346], ["O", 0.2925, 0.8124, 0.5993], ["Mg", 0.6859, 0.6804, 0.1128], ["O", 0.9275, 0.4532, 0.1347], ["Mg", 0.2181, 0.7331, 0.2234], ["O", 0.3218, 0.5826, 0.5671], ["Mg", 0.5411, 0.1921, 0.1385], ["Mg", 0.5917, 0.942, 0.0526], ["Mg", 0.3346, 0.2103, 0.0397], ["O", 0.3496, 0.6813, 0.0998], ["Mg", 0.1416, 0.1454, 0.8853], ["Mg", 0.5389, 0.0538, 0.5727], ["O", 0.9947, 0.0238, 0.2001], ["Al", 0.4682, 0.7087, 0.2052], ["O", 0.6721, 0.5836, 0.437], ["O", 0.0593, 0.7586, 0.5248], ["O", 0.786, 0.6127, 0.6496], ["O", 0.0459, 0.9971, 0.8477], ["O", 0.443, 0.9409, 0.9655], ["O", 0.8148, 0.7173, 0.2184], ["O", 0.7487, 0.3855, 0.3374], ["Mg", 0.8181, 0.4957, 0.436], ["O", 0.7791, 0.9691, 0.0817], ["Mg", 0.3035, 0.9517, 0.7054], ["Mg", 0.4285, 0.7697, 0.9601], ["Mg", 0.8317, 0.4553, 0.7041], ["Mg", 0.8931, 0.99, 0.9524], ["O", 0.7878, 0.6206, 0.9945], ["O", 0.5657, 0.5001, 0.667], ["O", 0.1798, 0.4502, 0.3595], ["Al", 0.6447, 0.6132, 0.5828], ["Mg", 0.7618, 0.4668, 0.9368], ["O", 0.0969, 0.633, 0.1493], ["Al", 0.7808, 0.9771, 0.7279], ["O", 0.2956, 0.0968, 0.7934], ["O", 0.3771, 0.1833, 0.2048], ["Al", 0.9693, 0.7286, 0.4034], ["O", 0.4751, 0.9659, 0.7116], ["O", 0.9127, 0.9438, 0.6446], ["O", 0.887, 0.3893, 0.5595], ["Al", 0.1129, 0.9437, 0.2589], ["Mg", 0.1872, 0.1813, 0.5715], ["O", 0.5708, 0.3507, 0.1825], ["Mg", 0.4328, 0.8008, 0.448], ["O", 0.2578, 0.2907, 0.8825], ["O", 0.2829, 0.2176, 0.4207], ["Mg", 0.3268, 0.0761, 0.3342], ["O", 0.3461, 0.6965, 0.3303], ["Mg", 0.0724, 0.8317, 0.8846], ["Mg", 0.4193, 0.2952, 0.4888], ["Mg", 0.9001, 0.8632, 0.1665], ["Mg", 0.1639, 0.8984, 0.5099], ["Mg", 0.7229, 0.2316, 0.4028], ["Mg", 0.0017, 0.3958, 0.9925], ["O", 0.7332, 0.326, 0.7655], ["Mg", 0.9035, 0.755, 0.6343], ["O", 0.7414, 0.8434, 0.7968], ["O", 0.9711, 0.5724, 0.3936], ["Mg", 0.3274, 0.5432, 0.4045], ["Al", 0.7476, 0.0475, 0.2045], ["O", 0.5924, 0.045, 0.1875], ["O", 0.6887, 0.9833, 0.6078], ["O", 0.3053, 0.2993, 0.6338], ["Mg", 0.1783, 0.6727, 0.597], ["O", 0.3495, 0.4007, 0.068], ["O", 0.0789, 0.2519, 0.2499], ["O", 0.5596, 0.5826, 0.1934], ["O", 0.4966, 0.1811, 0.9799], ["O", 0.9895, 0.7175, 0.7852], ["Mg", 0.405, 0.6959, 0.6607]]}, "notes_on_the_results": {"known_limit": "Against 12 measured cases on GaN and SiC, ten of this method's conduction edges were within about 0.8 eV, as often high as low. MgO's was about 3 eV too low, and that of an oxide of Al and Ti 1.5 eV too high. So a change in the barrier for electrons between insulators was no better than predicting none. "}, "run_times": ["r²SCAN and HSE06 on the channel's crystal in our DFT code (4 atoms): 11 s on 16 vCPUs (Intel Xeon).", "melt, quench and vibrations of the glass with PET-MAD, 6 runs (126 atoms): 2,616 to 4,400 s each on 4 vCPUs (AMD EPYC).", "r²SCAN relaxation of the glass in our DFT code, 6 runs (126 atoms): 61 to 354 s each on 16 vCPUs (AMD EPYC, Intel Xeon).", "levels of the glass in our DFT code, once with HSE06 and twice with dielectric-dependent PBE0, 6 runs (126 atoms): 252 to 393 s each on 16 vCPUs (AMD EPYC, Intel Xeon).", "melt and quench of the insulator on the channel with PET-MAD, 10 runs (303 atoms): 1,163 to 2,783 s each on 16 vCPUs (AMD EPYC).", "r²SCAN relaxation of the stack in our DFT code, 10 runs (393 atoms): 304 to 831 s each on 16 vCPUs (AMD EPYC, Intel Xeon)."]}